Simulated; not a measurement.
{"formula": "RuIrCuSi", "space_group": "F-43m", "property": "band gap", "method": {"name": "HSE06, without phonons or spin–orbit coupling", "program": "dft", "known_error": "In our tests HSE06 closed several narrow gaps, of up to 0.3 eV, and an optical one of 0.75 eV. A zero can also be false where the real crystal has a lower symmetry."}, "values": {"band_gap_eV": 0.0, "band_gap_with_spin_orbit_eV": null}, "structure": {"cell": {"a": 5.856}, "sites": [["Ru", "4a", 0, 0, 0], ["Ir", "4b", 0.5, 0.5, 0.5], ["Cu", "4c", 0.25, 0.25, 0.25], ["Si", "4d", 0.75, 0.75, 0.75]], "relaxed_in": "r²SCAN", "starting_structure": "a calculated one from the Alexandria database"}, "ground_state": {"method": "r²SCAN", "program": "dft", "energy_above_hull_meV_per_atom": 84, "band_gap_eV": 0.0, "band_gap_with_spin_orbit_eV": 0.0, "magnetic_order": "none"}, "notes_on_the_results": {"notes": ["HSE06 with spin–orbit coupling wasn't run, since so plain a metal would have no gap with it either."]}, "run_times": {"this_property": ["HSE06 single point with band energies (4 atoms, 7×7×7 k-mesh, bands at 3 k-points): 13 s on 16 vCPUs (AMD EPYC)."]}}